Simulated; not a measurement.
{"formula": "Fe2Pd3Pt4", "space_group": "C2/m", "property": "electric field gradients and quadrupole couplings", "method": {"name": "r²SCAN", "program": "our DFT code", "known_error": "These runs use our DFT code's usual PAW data, as the ground state did."}, "notes": ["The gradients are for atoms at rest. Vzz is the tensor's principal value of largest size. A coupling is the size of eQVzz/h, for the isotope's tabulated quadrupole moment Q (Stone, IAEA, INDC(NDS)-0833, 2021). A site's number counts its element's sites in the structure's order.", "Spin–orbit coupling is left out, which can move the gradients at and beside Pt. In our tests it moved some heavy elements' by next to nothing, and Bi's in Bi₂Se₃ by over half.", "The gradients are those of the magnetic state, whose order, uneven filling of the orbitals or slight distortion can give a site a gradient or an asymmetry that the structure's symmetry forbids. Where it makes a site's atoms differ, the largest is given. An NQR line leaves out the hyperfine field of that order, which would split it.", "The remaining notes are on the crystal's structure and ground state.", "r²SCAN puts the magnetic metals Cr, Fe and Co too low in energy beside many of their compounds, so one that has been made can seem unstable, most of all where that element is among its competing phases.", "r²SCAN can give a metal moments that are too large, or that the real one lacks, and can choose the wrong order."], "caution": "Some of these results are doubtful; see the notes after them.", "values": {"sites": {"Fe": {"Vzz_1e21_V_per_m2": -2.38, "asymmetry": 0.09}, "Pd1": {"Vzz_1e21_V_per_m2": -4.22, "asymmetry": 0.28, "isotope": "105Pd", "quadrupole_coupling_size_MHz": 67.3, "highest_NQR_line_MHz": 19.9}, "Pd2": {"Vzz_1e21_V_per_m2": 2.37, "asymmetry": 0.86, "isotope": "105Pd", "quadrupole_coupling_size_MHz": 37.9, "highest_NQR_line_MHz": 10.3}, "Pt1": {"Vzz_1e21_V_per_m2": -3.05, "asymmetry": 0.61, "Vzz_axis": "at 32° to its shortest bond (to Fe)"}, "Pt2": {"Vzz_1e21_V_per_m2": 3.37, "asymmetry": 0.26, "Vzz_axis": "at 26° to its shortest bond (to Fe)"}}}, "structure": {"cell": {"a": 8.628, "b": 3.905, "c": 8.206, "beta": 107.91}, "sites": [["Fe", "4i", 0.3326, 0, 0.7801], ["Pd", "2a", 0, 0, 0], ["Pd", "4i", 0.332, 0, 0.4482], ["Pt", "4i", 0.0031, 0, 0.6704], ["Pt", "4i", 0.3333, 0, 0.1105]], "relaxed_in": "r²SCAN", "starting_structure": "a calculated one from the Alexandria database"}, "ground_state": {"method": "r²SCAN", "program": "our DFT code", "energy_above_hull_meV_per_atom": 16, "magnetic_order": "ferromagnetic"}, "notes_on_the_results": {"notes": ["By Löwdin's projections in our DFT code, Pt1's d orbitals hold 9.04 electrons, and dxy + dx²−y² − (dxz + dyz)/2 − dz² is +0.01, with z along the axis of Vzz; Pt2's d orbitals hold 9.03 electrons, and dxy + dx²−y² − (dxz + dyz)/2 − dz² is −0.09, with z along the axis of Vzz. These counts move charge from anions to cations, so they compare only between sites with like neighbours, and to about 0.03 electron. A positive imbalance makes Vzz more positive, but uneven p orbitals, which aren't counted, often outweigh it.", "The gradient at Pd1, Pd2, Pt1 and Pt2 is what is left of large parts that cancel. In our repeats of gradients over 0.3 × 10²¹ V/m² that passed our other checks, our DFT code's and VASP's sizes differed by over a quarter at 3 of 36 sites of Pd.", "At Fe, Pd1 and Pd2, a coarser mesh of k-points may change the gradient by up to a quarter, or by 0.04 × 10²¹ V/m² where it is small.", "We haven't compared a gradient at Pt1 and Pt2 with measurement, so the known error doesn't cover it.", "Where the asymmetry is near 1, Vzz's sign and axis say little."]}, "run_times": {"this_property": ["Our DFT code, r²SCAN single point with electric field gradients (9 atoms, 3,456 k-points, spin-polarised): 5.0 min on 16 vCPUs (Intel Xeon).", "Our DFT code, r²SCAN single point with electric field gradients on a coarser k-mesh as a check (9 atoms, 1,512 k-points, spin-polarised): 2.5 min on 16 vCPUs (Intel Xeon).", "Our DFT code, r²SCAN single point (9 atoms, 784 k-points, spin-polarised): 67 s on 16 vCPUs (AMD EPYC).", "Together these used 2.3 vCPU-hours."]}}